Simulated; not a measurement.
{"formula": "La2AgMnSe5", "space_group": "Cmcm", "property": "magnetic ground state among collinear orders", "method": {"name": "r²SCAN", "program": "dft", "known_error": "On metals of V to Ni other than oxides and halides in our tests, it told rightly whether a magnet has a net moment or is an antiferromagnet in 82 of 96, made strong magnets' net moments 14% too large on average, and gave moments to 13 of 22 that have no magnetic order. Its competing phases and elements may have used any of our builds. Put on one zero, their energies agreed within 0.13 meV per atom in nine of ten, but about one magnetic run in fifty ended in another state."}, "notes": ["The moments are spins alone, and a site's is that within a sphere whose radius is about 0.4 of its atom's shortest bond.", "A label such as Se1 counts that element's sites, in the structure's order.", "The polarisation is averaged over about 0.1 eV.", "Moments that are too large can reverse the polarisation's sign, as they do in iron.", "In our tests r²SCAN made most magnetic metals' net moments too large, a few by over half. A weak moment can be several times too large, and even a large one may not be real.", "Without a U, r²SCAN can turn an insulating sulfide or selenide with moments into a metal, as r²SCAN did GaV₄S₈ in our tests, though most such metals had no gap in HSE06 either."], "caution": "Some of these results are doubtful; see the notes after them.", "values": {"magnetic_order": "ferromagnetic", "kind_of_order_is_decided_in_this_method": true, "net_moment_μB_per_formula_unit": 4.14, "magnetisation_T": 0.22, "site_moments_μB": {"Ag": -0.04, "Mn": 4.06, "Se1": -0.05, "Se2": -0.04, "Se4": -0.07}, "spin_polarisation_at_fermi_level_percent": 56, "list_of_orders": [{"order": "parallel spins", "energy_meV_per_magnetic_atom": 0}, {"order": "spins opposed in none of the Mn–Mn pairs at 4.19 Å, none at 6.08 Å and all at 9.59 Å", "energy_meV_per_magnetic_atom": 7.8}, {"order": "spins opposed in all of the Mn–Mn pairs at 4.19 Å, half at 6.08 Å and half at 9.59 Å", "energy_meV_per_magnetic_atom": 37}, {"order": "spins opposed in none of the Mn–Mn pairs at 4.19 Å, half at 6.08 Å and none at 9.59 Å", "energy_meV_per_magnetic_atom": 39}]}, "structure": {"cell": {"a": 4.192, "b": 18.726, "c": 11.147}, "sites": [["Ag", "4c", 0, 0.0023, 0.25], ["La", "8f", 0, 0.3772, 0.0303], ["Mn", "4c", 0, 0.7173, 0.25], ["Se", "4a", 0, 0, 0], ["Se", "4c", 0, 0.5843, 0.25], ["Se", "4c", 0, 0.8591, 0.25], ["Se", "8f", 0, 0.2164, 0.0982]], "relaxed_in": "r²SCAN", "starting_structure": "a calculated one from the Alexandria database"}, "ground_state": {"method": "r²SCAN", "program": "dft", "energy_above_hull_meV_per_atom": 75}, "notes_on_the_results": {"notes": ["By their coarse meshes of k-points, the list's energies can be several meV off.", "This is the lowest state found from eight collinear starts. The list's distances and energies, per Mn, are from rougher runs with fewer k-points, on the structure relaxed from parallel spins. With the two compared states relaxed and with the full k-points, the best other state lies 7.5 meV per Mn higher. The list leaves out further states, from +40 up.", "It isn't a half-metal: the minority spin has a gap of 0.09 eV, but the Fermi level lies 0.15 eV below it."]}}